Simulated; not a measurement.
{"formula": "PtSe2", "space_group": "P-3m1", "property": "the gap in a hybrid whose exact exchange follows the crystal's screening at every distance", "method": {"name": "a range-separated dielectric-dependent hybrid, starting from the crystal as relaxed in r²SCAN", "program": "dft", "run_in": "DD-RSH-CAM with spin–orbit coupling", "in_general": "DD-RSH-CAM (Chen et al., 2018, Phys. Rev. Materials 2, 073803) has full exact exchange at short range, and at long range a share 1/ε∞, by r²SCAN. Elements beyond Ni bring spin–orbit coupling, except beside some lanthanides. Zero-point motion is omitted. On 37 semiconductors without O or Cu, at measured cells, its mean error was 0.16 eV, and plain HSE06's 0.22. Many oxides' gaps are 0.5 to 1 eV too wide. The DFT code gives the permittivity, the screening and the levels. Our own scripts fit the range, and find the band edges, taking levels between the k-mesh's points from a like hybrid of shorter range.", "caveats": ["Where a band edge is made of d levels whose shell isn't full, DD-RSH-CAM's gap can be far too wide: by 1 to 3 eV in the monoxides from MnO to NiO (Liu et al., 2020, J. Phys.: Condens. Matter 32, 015502). In our tests it is 0.7 eV too wide in TiO₂, whose shell is empty, and in LiCoO₂, whose cobalt has no moment, it is 6.5 eV where HSE06 gives 4.2."]}, "notes": ["The DFT code calculated the crystal as relaxed in r²SCAN, with no atom moved, and made its orbitals self-consistent in the dielectric-dependent hybrid DD-RSH-CAM. Here its share of exact exchange falls from 100% at short range to 6.6% at long range, and the rest is PBE's. The share is half way down when two electrons are 0.38 Å apart.", "Where a band edge is made of d levels whose shell isn't full, DD-RSH-CAM's gap can be far too wide: by 1 to 3 eV in the monoxides from MnO to NiO (Liu et al., 2020, J. Phys.: Condens. Matter 32, 015502). In our tests it is 0.7 eV too wide in TiO₂, whose shell is empty, and in LiCoO₂, whose cobalt has no moment, it is 6.5 eV where HSE06 gives 4.2."], "caution": "Some of these results are doubtful; see the notes after them.", "structure": {"cell": {"a": 3.717, "c": 5.831}, "sites": [["Pt", "1a", 0, 0, 0], ["Se", "2d", "1/3", "2/3", 0.2249]], "relaxed_in": "r²SCAN", "starting_structure": "a measured one from the Crystallography Open Database"}, "values": {"band_gap_by_DD-RSH-CAM_in_eV": 0.77, "excess_of_the_least_direct_gap_over_the_band_gap_by_DD-RSH-CAM_in_eV": 0.42, "electronic_permittivity_by_r²SCAN": 15.05, "inverse_range_of_the_screening_in_Å⁻¹": 1.25}, "notes_on_the_results": {"notes": ["The share at long range is the inverse of the electronic permittivity, which by perturbation theory in r²SCAN is 15.1, the mean of the principal values 8.9, 18.1 and 18.1. One share is a rough description of screening that differs so much by direction.", "The inverse range, μ = 1.25 Å⁻¹, is fitted to the screening, as calculated at 298 wavevectors in the random-phase approximation on r²SCAN's bands.", "Band gap in DD-RSH-CAM, with spin–orbit coupling: 0.77 eV, indirect, from a point near k = (0.01, 0.11, 0.05) to a point near k = (0, 0.27, 0.32). The least direct gap is 1.18 eV, at a point near k = (0, 0.25, 0.27). Without the coupling the band gap is 0.75 eV. Here k is in the reciprocal axes of the conventional cell."]}, "run_times": {"this_calculation": ["r²SCAN DFPT permittivity and Born charges with their ground state (3 atoms, 450 k-points, 2,112-point k-mesh for the field's response in a reduced basis): 84 s on 16 vCPUs (AMD EPYC).", "RPA@r²SCAN dielectric matrix at one q-point with its ground state (3 atoms, 9 k-points, 626 empty bands, 150 eV screening cutoff): 4 s on 4 vCPUs (AMD EPYC).", "DD-RSH-CAM single point, 2 runs (3 atoms, 243 k-points): 11 to 16 s each on 16 vCPUs.", "DD-RSH-CAM's screened stand-in single point with band energies (3 atoms, 243 k-points, bands at 4 k-points): 22 s on 16 vCPUs (AMD EPYC).", "r²SCAN+SOC single point with band energies (3 atoms, 240 k-points, with a search for the band edges over many further k-points): 41 s on 4 vCPUs (AMD EPYC).", "DD-RSH-CAM+SOC single point (3 atoms, 243 k-points): 41 s on 16 vCPUs (AMD EPYC).", "DD-RSH-CAM's screened stand-in+SOC single point with band energies (3 atoms, 243 k-points, bands at 4 k-points): 2.2 min on 16 vCPUs (Intel Xeon).", "Together these used 85 vCPU-minutes."]}}